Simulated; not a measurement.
{"formula": "CdO", "space_group": "P4_2/mnm", "property": "band gap", "method": {"name": "HSE06, without phonons or spin–orbit coupling, but for the values that name the coupling", "program": "dft", "known_error": "In our tests on 31 oxides and halides of Zn, Cd, Ga, In, Ge, Sn or Sb, HSE06's gap was nearly always narrower than the measured one, by 0.55 eV on average."}, "notes": ["The change that spin–orbit coupling makes to the gap is from HSE06 made self-consistent with it."], "values": {"band_gap_eV": 1.12, "gap_type": "direct", "valence_top_at": "Γ", "conduction_bottom_at": "Γ", "least_direct_gap_eV": 1.12, "band_gap_with_spin_orbit_eV": 1.11, "least_direct_gap_with_spin_orbit_eV": 1.11}, "measured": ["Measured on CdO (phase not stated): optical gap 2.1 eV (table mostly from optical gaps).", "Measured on CdO (Fm-3m): optical gap 2.5 eV (direct).", "Measured on CdO (Fm-3m): optical gap 2.1 eV (mostly optical data, may exceed electronic gap).", "Measured on CdO (Fm-3m): smallest direct gap 2.2 eV.", "Measured on CdO (rocksalt, Fm-3m): smallest direct gap 2.3 eV (optical band gap).", "Measured on CdO (Fm-3m): smallest direct gap 2.29 eV (polycrystal, optical, degenerate n-type, annealed at 1000 C, Burstein-shifted, photocurrent spectroscopy)."], "structure": {"cell": {"a": 6.09, "c": 3.662}, "sites": [["Cd", "4f", 0.1869, 0.1869, 0], ["O", "4g", 0.1794, 0.8206, 0]], "relaxed_in": "r²SCAN", "starting_structure": "a calculated one from the Alexandria database"}, "ground_state": {"method": "r²SCAN", "program": "dft", "energy_above_hull_meV_per_atom": 107, "band_gap_eV": 0.17, "magnetic_order": "none"}, "notes_on_the_results": {"notes": ["The remaining notes are on the crystal's structure and ground state.", "The crystal lies 107 meV per atom above another structure of this formula, a measured one (COD 9006671) in space group Fm-3m."]}, "run_times": {"this_property": ["HSE06 single point (8 atoms, 128 k-points): 13 s on 16 vCPUs (AMD EPYC).", "r²SCAN+SOC single point with band energies (8 atoms, 80 k-points, with a search for the band edges over many further k-points): 7 s on 16 vCPUs (AMD EPYC).", "HSE06+SOC single point (8 atoms, 128 k-points): 1.8 min on 16 vCPUs (AMD EPYC).", "Together these used 34 vCPU-minutes."]}}